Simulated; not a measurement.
{"formula": "Na3LiNiRuO6", "space_group": "C2", "property": "magnetic ordering temperature, exchange couplings and magnons", "method": {"name": "r²SCAN linear response, with a classical Monte Carlo", "program": "The DFT code and UppASD 6.0.2"}, "notes": ["The spins are turned slightly, with all the electrons free to relax, and the energy is mapped on E = −Σ J e·e over pairs of unit vectors, so a positive J favours parallel spins.", "The magnons are from linear spin-wave theory without anisotropy.", "The response leaves out the U with which the crystal was relaxed.", "The Curie–Weiss temperature is much rougher than an ordering temperature, and can have the wrong sign where couplings compete.", "A coupling's neighbours are the number of such pairs that an atom of its first site has, on average.", "An element's sites are numbered as they come in the structure.", "The remaining notes are on the crystal's structure and ground state.", "r²SCAN+U can choose the wrong magnetic order, or give one to a crystal that really has none."], "caution": "The crystal's structure or ground state is in some doubt; see the notes after the results.", "structure": {"cell": {"a": 5.256, "b": 8.861, "c": 5.573, "beta": 109.28}, "sites": [["Na", "2a", 0, 0, 0], ["Na", "2a", 0, 0.3185, 0], ["Na", "2a", 0, 0.6638, 0], ["Li", "2b", 0, 0.1593, 0.5], ["Ni", "2b", 0, 0.8243, 0.5], ["Ru", "2b", 0, 0.4878, 0.5], ["O", "4c", 0.2089, 0.6599, 0.7008], ["O", "4c", 0.2304, 0.3375, 0.7137], ["O", "4c", 0.2553, 0.4809, 0.3074]], "relaxed_in": "r²SCAN+U (U = 2.4 eV on Ni)", "starting_structure": "a calculated one from the Open Quantum Materials Database"}, "values": {"neel_temperature_K": 94, "mean_field_temperature_K": 191, "curie_weiss_temperature_K": -25, "model_keeps_the_order": true, "magnon_bandwidth_meV": 90, "fastest_magnon_speed_km_per_s": 13, "slowest_magnon_speed_km_per_s": 4.5, "mean_spins_with_what_they_induce_μB": {"Ni": 1.05, "Ru": 2.86}, "chief_couplings": [{"pair": "Ni–Ru", "distance_Å": 2.98, "neighbours": 1, "spins": "opposed", "J_meV": -25.3}, {"pair": "Ni–Ru", "distance_Å": 3.0, "neighbours": 2, "spins": "parallel", "J_meV": 9.3}, {"pair": "Ni–Ru", "distance_Å": 5.88, "neighbours": 1, "spins": "opposed", "J_meV": -0.6}, {"pair": "Ni–Ni", "distance_Å": 5.15, "neighbours": 4, "spins": "opposed", "J_meV": -0.37}, {"pair": "Ru–Ru", "distance_Å": 5.15, "neighbours": 4, "spins": "opposed", "J_meV": -0.6}, {"pair": "Ru–Ru", "distance_Å": 5.26, "neighbours": 2, "spins": "parallel", "J_meV": 1.5}, {"pair": "Ru–Ru", "distance_Å": 6.27, "neighbours": 2, "spins": "opposed", "J_meV": -0.47}]}, "ground_state": {"method": "r²SCAN+U", "program": "dft", "energy_above_hull_meV_per_atom": 12, "magnetic_order": "antiferromagnetic"}, "notes_on_the_results": {"notes": ["In this calculation it is an insulator. The moments on O1 (0.15 μB) and O2 (0.28 μB) count as induced, and not as spins. Induced moments are by Hirshfeld's partitioning.", "All of one atom's couplings add up to: Ni +46.5, Ru +52.0 meV. In such a sum each counts as positive where it favours this order. The model fades them out between 7 and 14 Å, and each sum is of the faded ones, though the chief couplings are given whole. In the model, parallel spins lie 29 meV per spin above this order, with the structure held.", "In the model this order is stable against every small turn, so no spiral, canting or other order lies lower.", "The response is on a k-mesh of 135 points, with a smearing of 0.05 eV.", "Moments on 4d and 5d elements, here Ru, often shrink when they're turned far, which this model leaves out.", "With the same couplings, quantum spins that all had one S would have mean-field and Curie–Weiss temperatures (S + 1)/S times as large as these classical ones. But the model's moments differ in size, and if the real spins do too, no such factor holds.", "For Cr, Mn, Fe and Ni, r²SCAN's couplings are usually too strong (judging by Alaei et al., arXiv:2504.15764). Classical spins order too low, which partly hides that in the temperature.", "The remaining notes are on the crystal's structure and ground state.", "The crystal has moments on Ru, which has no U, and in our tests on such compounds the gap in r²SCAN+U was typically a third of HSE06's.", "The ground state leaves out spin–orbit coupling, which is strong on Ru, and can change or remove the moments, and with them the order and any gap."]}, "run_times": {"this_property": ["r²SCAN single point (24 atoms, 64 k-points, spin-polarised, light settings): 32 s on 16 vCPUs (Intel Xeon).", "r²SCAN single point with exchange couplings (24 atoms, 135 k-points, spin-polarised): 18 min on 16 vCPUs (Intel Xeon).", "UppASD, classical Heisenberg Monte Carlo temperature scan with the model's ground state and spin waves (4 spins and 390 couplings per cell, supercells of some thousands of spins): 2.0 min on 2 vCPUs (AMD EPYC).", "Together these used 5.1 vCPU-hours."]}}